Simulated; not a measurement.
{"formula": "Ba2ScAlS5", "space_group": "Cmc2_1", "property": "dielectric response", "method": {"name": "r²SCAN perturbation theory for the field, and r²SCAN+rVV10 finite displacements for the vibrations, at 0 K", "program": "dft", "known_error": "In our tests against measurements, in r²SCAN, electronic permittivities over 5, in transition metals' compounds, were typically 16% too high (12 crystals), and static ones under 20 in those compounds were 13% off (10, mostly measured at room temperature)."}, "notes": ["The indices and the reflectance, at normal incidence, hold well below the gap and above the vibrations, and the polarisability is by Clausius and Mossotti's relation. A single permittivity is a mean over directions, and the single index and the reflectance follow from the mean electronic permittivity. The principal indices are listed lowest first, and the birefringence is their spread.", "Tensors have x along a and y in the plane of a and b, and a Born tensor is that of the atom at its site's listed position, with a row for each direction of the field. An element's sites are numbered in the structure's order.", "The listed frequencies are harmonic, at Γ and transverse, with each degenerate set given once. Stability away from Γ wasn't calculated.", "The static permittivity is for a cell that keeps its shape, so it leaves out any part from a piezoelectric strain.", "The remaining notes are on the crystal's structure and ground state.", "The gap in r²SCAN+rVV10 is typically 20 to 30% too narrow, by our tests."], "structure": {"cell": {"a": 3.941, "b": 17.802, "c": 12.74}, "sites": [["Ba", "4a", 0, 0.119, 0], ["Ba", "4a", 0, 0.1318, 0.3665], ["Sc", "4a", 0, 0.2084, 0.6605], ["Al", "4a", 0, 0.438, 0.2506], ["S", "4a", 0, 0.0507, 0.654], ["S", "4a", 0, 0.2945, 0.0309], ["S", "4a", 0, 0.3148, 0.3021], ["S", "4a", 0, 0.3452, 0.6802], ["S", "4a", 0, 0.4995, 0.4004]], "relaxed_in": "r²SCAN+rVV10", "starting_structure": "a calculated one from the Alexandria database"}, "values": {"static_permittivity": 12.2, "electronic_permittivity": 5.09, "ionic_permittivity": 7.15, "refractive_index": 2.26, "principal_refractive_indices": [2.214, 2.243, 2.313], "birefringence": 0.099, "reflectance_below_the_gap": 0.149, "electronic_polarisability_Å3_per_formula_unit": 30.8, "static_permittivity_tensor": [[13.5, 0, 0], [0, 11.4, 0], [0, 0, 11.9]], "electronic_permittivity_tensor": [[5.35, 0, 0], [0, 5.03, 0], [0, 0, 4.9]], "born_charges_e": [{"site": "Ba1", "mean": 2.68, "tensor": [[2.46, 0, 0], [0, 2.62, 0.5], [0, 0.52, 2.97]]}, {"site": "Ba2", "mean": 2.78, "tensor": [[2.64, 0, 0], [0, 2.79, -0.25], [0, 0.05, 2.92]]}, {"site": "Sc", "mean": 3.38, "tensor": [[4.42, 0, 0], [0, 3.28, -0.15], [0, -0.17, 2.44]]}, {"site": "Al", "mean": 2.45, "tensor": [[2.87, 0, 0], [0, 2.4, 0.43], [0, 0.44, 2.09]]}, {"site": "S1", "mean": -2.02, "tensor": [[-2.59, 0, 0], [0, -2.08, -0.05], [0, 0.03, -1.39]]}, {"site": "S2", "mean": -2.49, "tensor": [[-3.34, 0, 0], [0, -1.55, 0.14], [0, 0.06, -2.58]]}, {"site": "S3", "mean": -2.22, "tensor": [[-2.48, 0, 0], [0, -2.09, -0.08], [0, -0.16, -2.1]]}, {"site": "S4", "mean": -2.4, "tensor": [[-2.04, 0, 0], [0, -2.79, -0.08], [0, -0.1, -2.38]]}, {"site": "S5", "mean": -2.16, "tensor": [[-1.92, 0, 0], [0, -2.58, -0.16], [0, -0.1, -1.97]]}], "infrared_active_frequencies_cm-1": [48, 58, 59, 86, 86, 88, 94, 98, 101, 102, 117, 118, 139, 140, 148, 166, 169, 180, 190, 192, 195, 203, 209, 214, 228, 230, 230, 240, 254, 265, 280, 287, 307, 318, 322, 325, 329, 357, 409, 409, 485, 505], "permittivity_that_each_adds": [0.44, 0.05, 0.08, 0.49, 0.03, 0.07, 0.07, 0.14, 0.53, 0.14, 0.29, 0.15, 0.18, 0.24, 0.0, 0.03, 0.04, 0.25, 0.04, 0.03, 0.12, 0.72, 0.16, 0.0, 0.07, 0.11, 0.99, 0.38, 0.18, 0.06, 0.07, 0.15, 0.07, 0.05, 0.01, 0.01, 0.21, 0.27, 0.02, 0.12, 0.09, 0.02], "other_optical_frequencies_cm-1": [67, 75, 84, 143, 179, 196, 203, 231, 356], "highest_polar_longitudinal_frequency_cm-1": 509}, "ground_state": {"method": "r²SCAN+rVV10", "program": "dft", "energy_above_hull_meV_per_atom": 21, "magnetic_order": "none"}, "notes_on_the_results": {"notes": ["Of the 7.15 that the ions add to the mean permittivity, 0.99 comes from the vibration at 230 cm⁻¹ (kinetic energy 77% S and 22% Sc) and 0.72 from that at 203 cm⁻¹ (86% S). The lowest vibration that adds 0.1 or more is at 48 cm⁻¹ (57% Ba and 33% S), and adds 0.44. The polar vibrations' mean frequency, weighted by what each adds and taken over inverse squares, is 117 cm⁻¹.", "The lowest optical vibration's kinetic energy is 57% Ba and 33% S, and the highest one's 63% Al and 36% S."]}, "run_times": {"this_property": ["r²SCAN+rVV10 finite-difference Γ-point phonons with their ground state (18 atoms, 40 k-points): 3.5 min on 16 vCPUs (Intel Xeon).", "r²SCAN DFPT permittivity and Born charges with their ground state (18 atoms, 40 k-points, further k-points of its own for the field's response): 29 s on 16 vCPUs (AMD EPYC).", "Together these used 64 vCPU-minutes."]}}